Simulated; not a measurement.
{"formula": "Pd8AuSe2", "space_group": "Cm", "property": "relaxed structure and formation energy", "method": {"name": "r²SCAN", "program": "dft", "known_error": "On alloys and other crystals with few anions or none in our tests, it missed measured formation enthalpies by 0.05 eV per atom and volumes by 1.5% on average. Its competing phases and elements may have used any of our builds. Put on one zero, their energies agreed within 0.13 meV per atom in nine of ten, but about one magnetic run in fifty ended in another state."}, "notes": ["A learned potential took the relaxation's first steps, and DFT finished it. No distortion of lower symmetry was looked for, except any that an order of spins or orbitals brings, so the crystal may be unstable against one.", "The values with spin–orbit coupling rest on a further run, with no atom moved. All the others leave it out.", "The hull is built from a list of measured and predicted phases of these elements, in the same method. Most of those were relaxed by a learned potential and then loosely by DFT, which in a few left the potential's cell as it was.", "In our tests the cohesive energies of 22 transition metals missed by 0.4 eV per atom on average, and a compound carries its elements' errors in proportion.", "The states at the Fermi level are averaged over about 0.1 eV.", "A label such as Pd1 counts that element's sites, in the structure's order.", "The formation energy is relative to fcc Pd (ferromagnetic in r²SCAN, unlike the real metal; the moments lower that metal by about 10 meV per Pd atom), fcc Au and trigonal Se.", "Our list of phases has no other structure of this formula, so none was compared."], "structure": {"cell": {"a": 6.934, "b": 12.521, "c": 4.837, "beta": 122.53}, "sites": [["Pd", "2a", 0, 0, 0], ["Pd", "2a", 0.2316, 0, 0.6986], ["Pd", "4b", 0.1082, 0.3842, 0.7386], ["Pd", "4b", 0.3994, 0.1982, 0.0613], ["Pd", "4b", 0.4292, 0.3257, 0.5753], ["Au", "2a", 0.6605, 0, 0.2782], ["Se", "4b", 0.1932, 0.1594, 0.3556]], "relaxed_in": "r²SCAN", "before_relaxation": {"source": "a calculated one from the Alexandria database", "space_group": "Cm", "cell": {"a": 6.985, "b": 12.756, "c": 4.877, "beta": 123.26}, "sites": [["Pd", "2a", 0, 0, 0], ["Pd", "2a", 0.2263, 0, 0.6945], ["Pd", "4b", 0.108, 0.3831, 0.7496], ["Pd", "4b", 0.3964, 0.1974, 0.0656], ["Pd", "4b", 0.4229, 0.325, 0.5737], ["Au", "2a", 0.6549, 0, 0.2857], ["Se", "4b", 0.1883, 0.1589, 0.3548]]}}, "values": {"formation_energy_eV_per_atom": -0.123, "energy_above_hull_meV_per_atom": 53, "cohesive_energy_eV_per_atom": 3.88, "band_gap_eV": 0.0, "states_at_fermi_level_per_eV_per_atom": 0.61, "unenhanced_sommerfeld_coefficient_mJ_per_K2_per_mol_of_atoms": 1.43, "density_g_per_cm3": 11.32, "volume_Å3_per_atom": 16.09, "magnetic_order": "none", "formation_energy_with_spin_orbit_eV_per_atom": -0.12, "band_gap_with_spin_orbit_eV": 0.0, "states_at_fermi_level_with_spin_orbit_per_eV_per_atom": 0.61, "dimensions_of_bonding": 3, "is_polar": true, "nearest_neighbours_Å": {"Pd–Se": 2.5, "Pd–Au": 2.72}, "neighbours": {"Pd1": "2 Se at 2.50 Å, 6 Pd at 2.69 to 2.86 Å and 2 Au at 2.98 and 3.28 Å", "Pd2": "2 Se at 2.52 Å, 8 Pd (1 at 2.69, 3 at 2.86 and 4 at 2.90 Å) and 2 Au at 2.78 and 3.34 Å", "Pd3": "1 Se at 2.51 Å, 8 Pd at 2.72 to 2.97 Å and 2 Au at 2.83 and 2.84 Å", "Pd4": "3 Se (1 at 2.50, 1 at 2.55 and 1 at 2.95 Å), 8 Pd at 2.83 to 3.15 Å and 1 Au at 2.91 Å", "Pd5": "3 Se (1 at 2.50, 1 at 2.57 and 1 at 3.19 Å), 1 Au at 2.72 Å and 8 Pd at 2.83 to 3.15 Å", "Au": "12 Pd at 2.72 to 3.34 Å", "Se": "9 Pd (7 at 2.50 to 2.57 and 2 at 2.95 to 3.19 Å)"}, "lowest_mixture_of_other_formulas": [{"formula": "Pd4Se", "space_group": "P-42_1c", "share_of_atoms": 0.707, "formation_energy_eV_per_atom": -0.174, "structure_is_from": "the Materials Project"}, {"formula": "PdAu", "space_group": "I4_1/amd", "share_of_atoms": 0.182, "formation_energy_eV_per_atom": -0.111, "structure_is_from": "our own calculations"}, {"formula": "Pd7Se4", "space_group": "P2_12_12", "share_of_atoms": 0.111, "formation_energy_eV_per_atom": -0.302, "structure_is_from": "the Materials Project"}], "energy_above_that_mixture_meV_per_atom": 53}, "notes_on_the_results": {"notes": ["Through their 2 Se, Pd1 and Pd2 each share an edge with 1 Pd, and corners with 14 Pd (Pd–Se–Pd 59 to 160°). Through its 1 Se, Pd3 shares corners with 8 Pd (Pd–Se–Pd 62 to 147°). Through their 3 Se, Pd4 and Pd5 each share edges with 3 Pd, and corners with 18 Pd (Pd–Se–Pd 59 to 166°). That count leaves out Au.", "No lower state came from starting with parallel spins."]}, "run_times": {"relaxation_and_ground_state": ["The learned potential PET-MAD, first guess at the structure, which DFT may not use (11 atoms): 11 s on 4 vCPUs (AMD EPYC).", "r²SCAN single point, 2 runs (11 atoms): 14 s (200 k-points, light settings) and 19 s (63 k-points, spin-polarised) on 4 vCPUs (AMD EPYC).", "r²SCAN single point, 3 runs (11 atoms): from 8 s (200 k-points, spin-polarised, light settings) to 16 s (480 k-points) on 16 vCPUs (AMD EPYC), summing to 34 s.", "r²SCAN relaxation (11 atoms, 216 k-points, 6 steps): 20 s on 16 vCPUs (AMD EPYC).", "r²SCAN single point with band energies (11 atoms, 240 k-points, bands at 378 k-points): 20 s on 16 vCPUs (AMD EPYC).", "r²SCAN single point with density of states (11 atoms, 105 k-points, 840-point k-mesh for the density of states): 17 s on 16 vCPUs (AMD EPYC).", "r²SCAN+SOC single point with density of states (11 atoms, 105 k-points, 840-point k-mesh for the density of states): 40 s on 16 vCPUs (AMD EPYC).", "Together these used 38 vCPU-minutes."]}}